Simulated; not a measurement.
{"formula": "Na3MoO4Cl", "space_group": "P4/nmm", "property": "relaxed structure and ground state", "method": {"name": "HSEsol", "program": "dft", "in_general": "The crystal is relaxed with density functional theory in a plane-wave PAW code, using HSEsol, a hybrid of PBEsol with a quarter of exact exchange at short range, with spin. DFT starts from a learned potential's guess (PET-MAD or PET-OMat) where that lies near the starting structure, and from the starting structure too where the guess goes far. A few collinear magnetic orders are tried wherever a moment survives, and the relaxation keeps the starting symmetry unless such an order lowers it. All this is at 0 K, for perfectly ordered crystals, without zero-point energy, spin–orbit coupling, a Hubbard U or long-range dispersion forces. Here r²SCAN relaxes each crystal first and searches its magnetic orders. HSEsol then relaxes it again on a coarser k-mesh, and its energy is corrected to the usual mesh by the change that r²SCAN shows between the two. In HSE06, where we tested it, that leaves an error of about 2 meV per atom in an insulator, and up to 20 in a metal. Where both functionals give a crystal no moments and a gap of over 0.15 eV, and r²SCAN shows that the coarser mesh displaces its structure, that is corrected in the same way.", "caveats": ["HSEsol keeps HSE06's screening length, which HSE06's authors chose partly by its agreement with 13 solids' measured band gaps, and this crystal may have been among them."]}, "structure": {"origin_choice": 2, "cell": {"a": 7.428, "c": 5.288}, "sites": [["Na", "2c", 0.25, 0.25, 0.3594], ["Na", "4d", 0, 0, 0], ["Mo", "2b", 0.75, 0.25, 0.5], ["O", "8i", 0.25, 0.5612, 0.3011], ["Cl", "2c", 0.25, 0.25, 0.8448]], "relaxed_in": "HSEsol", "starting_structure": "a measured one from the Crystallography Open Database", "before_relaxation": {"space_group": "P4/nmm", "origin_choice": 2, "cell": {"a": 7.494, "c": 5.341}, "sites": [["Na", "2c", 0.25, 0.25, 0.3642], ["Na", "4d", 0, 0, 0], ["Mo", "2b", 0.75, 0.25, 0.5], ["O", "8i", 0.25, 0.5616, 0.3025], ["Cl", "2c", 0.25, 0.25, 0.8478]]}}, "values": {"volume_Å3_per_atom": 16.21, "density_g_per_cm3": 3.01, "formation_energy_eV_per_atom": -2.063, "band_gap_eV": 6.07, "least_direct_gap_eV": 6.1, "magnetic_order": "none"}, "measured": ["Measured at an unlisted temperature: a = 7.494 Å and c = 5.341 Å (Han et al., Journal of Solid State Chemistry, 2016; COD 1561543). The relaxed volume is 2.7% smaller. In the measured cell, the relaxed fractional coordinates put every atom within 0.03 Å of its measured place."], "notes_on_the_results": {"notes": ["Relaxed Na₃MoO₄Cl: space group P4/nmm, 18 atoms in the primitive cell, 16.21 Å³ per atom, 3.01 g/cm³", "Neighbours: Na1 has 4 O at 2.33 Å and 2 Cl at 2.57 and 2.72 Å [NaO₄Cl₂ octahedron, angles 82 to 98°]. Na2 has 4 O at 2.49 Å and 2 Cl at 2.75 Å [NaO₄Cl₂ octahedron, angles 79 to 101°]. Mo has 4 O at 1.75 Å [MoO₄ tetrahedron]. O has 1 Mo at 1.75 Å and 3 Na (1 at 2.33 and 2 at 2.49 Å). Cl has 6 Na (1 at 2.57, 1 at 2.72 and 4 at 2.75 Å). The shortest Na–Na distance is 3.24 Å and Na–Mo 3.73 Å.", "Formation energy: −2.063 eV per atom, from bcc Na (space group Im-3m), bcc Mo (space group Im-3m), O₂ molecules and Cl₂ molecules.", "Magnetism: no moments.", "r²SCAN had relaxed the crystal to 16.38 Å³ per atom.", "Band gap (HSEsol): 6.07 eV, indirect, from R to Γ. The least direct gap is 6.10 eV, at Γ. On this structure r²SCAN's gap is 5.02 eV, from A to Γ, and its least direct gap is 5.04 eV."]}, "run_times": {"this_calculation": ["r²SCAN single point, 4 runs (18 atoms): from 5 s (3×3×3 k-mesh) to 10 s (175 k-points) on 4 vCPUs (AMD EPYC), summing to 34 s.", "r²SCAN relaxation (18 atoms, 45 k-points, 4 steps): 8 s on 4 vCPUs (AMD EPYC).", "HSEsol relaxation (18 atoms, 3×3×3 k-mesh, 4 steps): 92 s on 16 vCPUs (Intel Xeon).", "r²SCAN single point with band energies (18 atoms, 45 k-points, bands at 44 k-points): 7 s on 16 vCPUs (Intel Xeon).", "r²SCAN single point with band energies (18 atoms, 45 k-points, bands at 23 k-points): 9 s on 4 vCPUs (AMD EPYC).", "HSEsol single point with band energies (18 atoms, 16 k-points, bands at 1 k-point): 22 s on 16 vCPUs (Intel Xeon).", "Together these used 36 vCPU-minutes."]}}